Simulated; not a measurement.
{"formula": "Ba6As3Br2Cl", "space_group": "P-3m1", "property": "electric field gradients and quadrupole couplings", "method": {"name": "r²SCAN+rVV10", "program": "dft", "known_error": "In our tests on 74 crystals, 83 quadrupole couplings of various elements lay typically 10% from the measured ones, and within 25% four times in five, though small ones can be far off."}, "notes": ["The gradients are for atoms at rest. Vzz is the tensor's principal value of largest size. A coupling is the size of eQVzz/h, for the isotope's tabulated quadrupole moment Q (Stone, IAEA, INDC(NDS)-0833, 2021). A site's number counts its element's sites in the structure's order.", "The remaining notes are on the crystal's structure and ground state.", "The gap in r²SCAN+rVV10 is typically 20 to 30% too narrow, by our tests."], "structure": {"cell": {"a": 4.75, "c": 22.922}, "sites": [["Ba", "2c", 0, 0, 0.2645], ["Ba", "2d", "1/3", "2/3", 0.0747], ["Ba", "2d", "1/3", "2/3", 0.5861], ["As", "1a", 0, 0, 0], ["As", "2d", "1/3", "2/3", 0.3392], ["Br", "2d", "1/3", "2/3", 0.8304], ["Cl", "1b", 0, 0, 0.5]], "relaxed_in": "r²SCAN+rVV10", "starting_structure": "a guess, made by putting other elements into another crystal's structure, and relaxing or resizing it with learned potentials"}, "values": {"sites": {"Ba1": {"Vzz_1e21_V_per_m2": 4.28, "asymmetry": 0.0, "isotope": "137Ba", "quadrupole_coupling_size_MHz": 24.4, "highest_NQR_line_MHz": 12.2}, "Ba2": {"Vzz_1e21_V_per_m2": 4.25, "asymmetry": 0.0, "isotope": "137Ba", "quadrupole_coupling_size_MHz": 24.3, "highest_NQR_line_MHz": 12.1}, "Ba3": {"Vzz_1e21_V_per_m2": 5.84, "asymmetry": 0.0, "isotope": "137Ba", "quadrupole_coupling_size_MHz": 33.3, "highest_NQR_line_MHz": 16.7}, "As1": {"Vzz_1e21_V_per_m2": 3.29, "asymmetry": 0.0, "isotope": "75As", "quadrupole_coupling_size_MHz": 24.8, "highest_NQR_line_MHz": 12.4}, "As2": {"Vzz_1e21_V_per_m2": 3.4, "asymmetry": 0.0, "isotope": "75As", "quadrupole_coupling_size_MHz": 25.5, "highest_NQR_line_MHz": 12.8}, "Br": {"Vzz_1e21_V_per_m2": -2.42, "asymmetry": 0.0, "isotope": "79Br", "quadrupole_coupling_size_MHz": 18.1, "highest_NQR_line_MHz": 9.03}, "Cl": {"Vzz_1e21_V_per_m2": -1.84, "asymmetry": 0.0, "Vzz_axis": "along c", "isotope": "35Cl", "quadrupole_coupling_size_MHz": 3.63, "highest_NQR_line_MHz": 1.82}}}, "ground_state": {"method": "r²SCAN+rVV10", "program": "dft", "energy_above_hull_meV_per_atom": 0, "magnetic_order": "none"}, "notes_on_the_results": {"notes": ["By Löwdin's projections, Cl's p orbital along the axis of Vzz holds 1.84 electrons, and the two across it 1.83 each on average. These counts move charge from anions to cations, so they compare only between sites with like neighbours, and to about 0.03 electron. In our tests an imbalance of under 0.2 electron followed the gradient poorly."]}, "run_times": {"this_property": ["r²SCAN+rVV10 single point with electric field gradients (12 atoms, 144 k-points): 27 s on 4 vCPUs (Intel Xeon).", "r²SCAN+rVV10 single point (12 atoms, 144 k-points): 45 s on 4 vCPUs (Intel Xeon).", "Together these used 4.8 vCPU-minutes."]}}